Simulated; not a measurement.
{"formula": "Fe2TiO5", "space_group": "Cmc2_1", "property": "band gap", "method": {"name": "HSE06, without phonons or spin–orbit coupling", "program": "dft", "known_error": "In our tests on 44 magnetic insulators of 3d metals, HSE06 missed the measured gap, mostly an edge of absorption, by 0.7 eV on average, and was usually too wide."}, "notes": ["Whether the gap is direct is judged in the zone of the magnetic cell, which is twice as large as the crystal's primitive cell and folds its bands.", "Excitations within a partly filled d shell can absorb light far below this gap.", "The remaining notes are on the crystal's structure and ground state.", "r²SCAN+U can choose the wrong magnetic order, or give one to a crystal that really has none."], "caution": "The crystal's structure or ground state is in some doubt; see the notes after the results.", "values": {"band_gap_eV": 3.69, "gap_type": "direct", "least_direct_gap_eV": 3.69, "sizes_of_the_largest_moments_within_atomic_spheres_μB": {"Fe": 3.93}}, "measured": ["Measured on TiFe2O5 (alloy, Cmcm): band gap 1.81 eV (diffuse reflectance).", "Measured on Fe2TiO5 (Cmcm): band gap 2.18 eV.", "Measured on Fe2TiO5 (pseudobrookite, Cmcm): band gap 2.3 eV (single crystal, approximate value).", "Measured on TiFe2O5 (alloy, Cmcm): smallest direct gap 2.16 eV (diffuse reflectance)."], "structure": {"cell": {"a": 3.734, "b": 9.806, "c": 9.997}, "sites": [["Fe", "4a", 0, 0.138, 0], ["Fe", "4a", 0, 0.189, 0.3184], ["Ti", "4a", 0, 0.133, 0.6289], ["O", "4a", 0, 0.0461, 0.1822], ["O", "4a", 0, 0.0494, 0.4525], ["O", "4a", 0, 0.2364, 0.8112], ["O", "4a", 0, 0.3037, 0.4971], ["O", "4a", 0, 0.3163, 0.1395]], "relaxed_in": "r²SCAN+U (U = 2.5 eV on Fe and 1.4 eV on Ti)", "starting_structure": "a calculated one from the Alexandria database"}, "ground_state": {"method": "r²SCAN+U", "program": "dft", "energy_above_hull_meV_per_atom": 19, "band_gap_eV": 2.69, "magnetic_order": "antiferromagnetic"}, "notes_on_the_results": {"notes": ["The remaining notes are on the crystal's structure and ground state.", "In its magnetic order, a distortion shifts atoms by up to 0.01 Å, which is averaged out in the structure that is given."]}, "run_times": {"this_property": ["HSE06 single point with band energies (32 atoms, 24 k-points, bands at 7 k-points, spin-polarised): 2.3 min on 16 vCPUs (AMD EPYC)."]}}